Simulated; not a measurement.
{"formula": "SrRh2Zn2B", "space_group": "P4/mmm", "property": "Bader charges", "method": {"name": "r²SCAN, with Bader's analysis of the density", "program": "our DFT code", "known_error": "In our tests on over 100 crystals, our DFT code's and VASP's mean charges of an element differed by 0.01 e in the median, and by about 0.3 e at most, in perchlorates, where our DFT code's match a calculation with all the electrons."}, "notes": ["A Bader charge is not an oxidation state: in a salt it's usually smaller, and in an alloy it also counts how the atoms share the space.", "Our own script averages the atoms' charges, and gives any maximum of the density on a bond between two like atoms of a non-metal or metalloid to those atoms.", "Electrons between the atoms, as in an electride, count as an atom's unless the density has a maximum there."], "values": {"mean_charges_e": {"Sr": 1.37, "Rh": -0.56, "Zn": -0.04, "B": -0.17}, "mean_basin_volumes_Å3": {"Sr": 18.1, "Rh": 18.6, "Zn": 17.3, "B": 9.3}}, "structure": {"cell": {"a": 4.142, "c": 5.789}, "sites": [["Sr", "1a", 0, 0, 0], ["Rh", "2e", 0, 0.5, 0.5], ["Zn", "2h", 0.5, 0.5, 0.2299], ["B", "1b", 0, 0, 0.5]], "relaxed_in": "r²SCAN", "starting_structure": "a calculated one from the Alexandria database"}, "ground_state": {"method": "r²SCAN", "program": "our DFT code", "energy_above_hull_meV_per_atom": 1, "magnetic_order": "none"}, "run_times": {"this_property": ["Our DFT code, r²SCAN single point with Bader charges (6 atoms, 864 k-points): 16 s on 4 vCPUs (AMD EPYC)."]}}